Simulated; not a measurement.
{"formula": "TmBi2O4I", "space_group": "P4/mmm", "property": "orbital make-up of the electronic states", "method": {"name": "r²SCAN, with Löwdin's projections of the states", "program": "our DFT code", "known_error": "In our tests on 61 crystals, our DFT code and VASP agreed within 0.05 eV on a centre and 1 point on a share nine times in ten, but another choice of orbitals often changes a share by 10 to 60% of itself, and typically moves a centre by 0.1 eV, or by 0.3 for an early metal's d and 0.7 for a metal's p."}, "notes": ["Our DFT code projects the states on free atoms' orbitals, made orthogonal by Löwdin's method, and our own script averages over energy, so counts and shares are approximate.", "A shell's centre is the mean energy of the middle 80% of its filled states, over all its element's atoms, and its marks are the means around their 10% and 90% points. Its count includes its share of the bonds, so a formally empty shell has one too.", "What a shell has below the lowest energy that is counted, as in the 2s bands of N, O and F, is left out, so its count can be short.", "Energies are from the valence-band top, and states are counted down to −12 eV, or −17 for Bi 6s. A shell may have gaps between its marks, so its centre is a mean and needn't be a level. Weight in a distant band can pull a mark far out, and the centre too.", "The shares of the highest filled and the lowest empty state are means over any states that are degenerate with them. Those within 0.3 eV can differ, since a flatter band nearby can outweigh that state.", "The rest of the states lies in shells that aren't named, such as most elements' outer s, or in no orbital, as between the atoms. Most metals' empty p shells aren't projected on, so their neighbours' counts and shares take in part of that weight.", "The d shell of Tm is wide enough to take in part of the neighbours' states, so its weight in the filled states can be too high.", "These states are calculated without spin–orbit coupling, which would split Bi 6p and I 5p.", "The remaining notes are on the crystal's structure and ground state.", "Tm is calculated as trivalent, with its 4f electrons held in the core, so their moment and levels are left out. Its PAW file is pslibrary's, regenerated with an added f projector that was set by agreement with VASP.", "The gap in r²SCAN is typically 20 to 30% too narrow, by our tests.", "With spin–orbit coupling a gap in r²SCAN is usually too narrow, so it needn't be nearer the real one than the gap without.", "The ground state's values with spin–orbit coupling are our DFT code's without it, plus the changes that VASP finds in r²SCAN, since our DFT code can't add it with our PAW files that hold 4f electrons in the core."], "caution": "The crystal's structure or ground state is in some doubt; see the notes after the results.", "structure": {"cell": {"a": 3.879, "c": 9.663}, "sites": [["Tm", "1a", 0, 0, 0], ["Bi", "2h", 0.5, 0.5, 0.2527], ["O", "4i", 0, 0.5, 0.1383], ["I", "1b", 0, 0, 0.5]], "relaxed_in": "r²SCAN", "starting_structure": "a measured one from the Crystallography Open Database"}, "values": {"filled_shells": {"Tm 5d": {"electrons_per_atom": 1.1, "centre_eV": -3.5, "lower_mark_eV": -5.6, "upper_mark_eV": -1.6}, "Bi 6s": {"electrons_per_atom": 1.7, "centre_eV": -8.71, "lower_mark_eV": -10.5, "upper_mark_eV": -1.6}, "Bi 6p": {"electrons_per_atom": 1.5, "centre_eV": -3.83, "lower_mark_eV": -5.2, "upper_mark_eV": -1.7}, "O 2p": {"electrons_per_atom": 5.0, "centre_eV": -2.87, "lower_mark_eV": -5.3, "upper_mark_eV": -1.3}, "I 5p": {"electrons_per_atom": 5.5, "centre_eV": -1.58, "lower_mark_eV": -3.6, "upper_mark_eV": -0.4}}, "shares_within_0.3_eV_of_the_valence_band_top_percent": {"I 5p": 80, "O 2p": 14, "Bi 6s": 4, "Bi 6p": 1, "the rest": 1}, "shares_within_0.3_eV_of_the_conduction_band_bottom_percent": {"Bi 6p": 74, "I 5p": 3, "Tm 5d": 3, "O 2p": 2, "Bi 6s": 2, "the rest": 16}, "shares_of_the_highest_filled_state_percent": {"I 5p": 99, "the rest": 1}, "shares_of_the_lowest_empty_state_percent": {"Bi 6p": 77, "Tm 5d": 3, "Bi 6s": 2, "O 2p": 1, "the rest": 17}}, "ground_state": {"method": "r²SCAN", "program": "our DFT code", "energy_above_hull_meV_per_atom": 0, "magnetic_order_without_4f_moments": "none"}, "notes_on_the_results": {"notes": ["The remaining notes are on the crystal's structure and ground state.", "The ground state's band edges weren't searched for again with spin–orbit coupling, so its gap with that may be too wide."]}, "run_times": {"this_property": ["Our DFT code, r²SCAN single point with density of states (8 atoms, 147 k-points, 1,176-point k-mesh for the density of states): 8 s on 16 vCPUs (AMD EPYC)."]}}